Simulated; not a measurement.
{"formula": "MgAl2SiN4", "space_group": "I-42m", "property": "lattice thermal conductivity", "of": {"temperature_K": 600}, "method": {"name": "the phonons' Boltzmann equation with three-phonon, four-phonon and isotope scattering, and wave-like tunnelling between branches, on forces from r²SCAN", "program": "The DFT code, phono3py 4.13 and FourPhonon 1.3, with our own scripts for the force constants", "known_error": "In our test of r²SCAN near 300 K on 44 crystals that are bonded in three dimensions, it lay typically 13% above single crystals' measured values and 50% above polycrystals', and one in ten was off by a factor of 2."}, "notes": ["The crystal is taken as perfectly ordered, and any mixing of its elements on one kind of site, as in a solid solution, would usually lower the conductivity, and greatly if their masses differ widely.", "The conductivity is a mean over directions, for the perfect lattice as it is at 0 K, whether or not that survives to this temperature.", "The force constants were fitted to the forces in 140 randomly displaced supercells, with Born charges found by perturbation theory with r²SCAN.", "The strongest bonds set the cubic forces' share, which says little of a loosely held atom.", "The carriers' medians are weighted by the heat that each mode carries, and that of the free path needn't be the product of the other two. These medians follow whichever modes still carry the heat, so more scattering can raise them.", "Branches are counted from the lowest at each wavevector.", "The phonons' mesh has 1,210 wavevectors, and a listed mode's share of the heat is that of all its equivalent wavevectors together. The modes nearest Γ also stand for the longer waves that the mesh misses, so their shares, and those of the lowest frequencies, depend on the mesh.", "Tunnelling between branches is in the conductivity, and is left out of the shares of the heat and of the medians.", "The grains' walls are taken to scatter every phonon. The values by axis within one grain have the bulk crystal's tunnelling.", "Wavevectors q are in the reciprocal axes of the conventional cell.", "The remaining notes are on the crystal's structure and ground state.", "The gap in r²SCAN is typically 20 to 30% too narrow, by our tests."], "values": {"conductivity_W_per_m_K": 51, "conductivity_by_axis_W_per_m_K": {"a": 53, "b": 53, "c": 49}, "isotopically_pure_conductivity_W_per_m_K": 53, "conductivity_in_100_nm_grains_W_per_m_K": 31, "conductivity_by_axis_within_one_100_nm_grain_W_per_m_K": {"a": 32, "b": 32, "c": 30}, "frequency_below_which_heat_is_carried_in_100_nm_grains_cm-1": {"50%": 222, "90%": 432}, "percent_of_heat_by_the_lowest_three_branches_in_100_nm_grains": 60, "lattice_thermal_diffusivity_mm2_per_s": 15, "isochoric_heat_capacity_MJ_per_m3_K": 3.41, "heat_carriers": {"median_free_path_nm": 55, "median_speed_km_per_s": 6.3, "median_lifetime_ps": 8.4, "percent_of_heat_capacity_that_carries_half_the_heat": 2.6}, "frequency_below_which_heat_is_carried_cm-1": {"50%": 178, "90%": 397}, "percent_of_heat_by_frequency_cm-1": {"0 to 50": 5, "50 to 100": 15, "100 to 150": 20, "150 to 200": 19, "200 to 250": 11, "250 to 300": 7, "300 to 350": 7, "350 to 400": 7, "400 to 450": 5, "450 to 500": 2, "over 500": 3}, "percent_of_heat_by_branch": {"1": 28, "2": 23, "3": 21, "4": 2, "5": 4, "6": 2, "7 to 24": 19}, "modes_that_carry_the_most_heat": [{"branch": 1, "at": "q = (1/11, 0, 0)", "equivalent_wavevectors": 4, "frequency_cm-1": 44, "speed_km_per_s": 6.5, "lifetime_ps": 150, "percent_of_heat": 3.4}, {"branch": 3, "at": "q = (1/11, 0, 1/5)", "equivalent_wavevectors": 8, "frequency_cm-1": 117, "speed_km_per_s": 11, "lifetime_ps": 23, "percent_of_heat": 2.9}, {"branch": 3, "at": "q = (1/11, 0, 0)", "equivalent_wavevectors": 4, "frequency_cm-1": 67, "speed_km_per_s": 9.9, "lifetime_ps": 54, "percent_of_heat": 2.9}, {"branch": 3, "at": "q = (1/11, 1/11, 0)", "equivalent_wavevectors": 4, "frequency_cm-1": 102, "speed_km_per_s": 10, "lifetime_ps": 25, "percent_of_heat": 1.3}, {"branch": 1, "at": "q = (2/11, 1/11, 1/5)", "equivalent_wavevectors": 16, "frequency_cm-1": 94, "speed_km_per_s": 7.1, "lifetime_ps": 17, "percent_of_heat": 1.3}, {"branch": 3, "at": "q = (2/11, 1/11, 1/5)", "equivalent_wavevectors": 16, "frequency_cm-1": 194, "speed_km_per_s": 11, "lifetime_ps": 7.6, "percent_of_heat": 1.3}, {"branch": 2, "at": "q = (2/11, 1/11, 1/5)", "equivalent_wavevectors": 16, "frequency_cm-1": 106, "speed_km_per_s": 6.6, "lifetime_ps": 19, "percent_of_heat": 1.3}, {"branch": 2, "at": "q = (1/11, 0, 0)", "equivalent_wavevectors": 4, "frequency_cm-1": 52, "speed_km_per_s": 7.6, "lifetime_ps": 39, "percent_of_heat": 1.2}], "heat_capacity_weighted_anharmonic_linewidth_percent_of_frequency": 0.58, "cubic_forces_at_classical_thermal_displacements_percent_of_harmonic": 17, "four_phonon_percent_of_heat_carrying_phonons_scattering": 5, "tunnelling_percent_of_conductivity": 1}, "structure": {"cell": {"a": 4.466, "c": 8.417}, "sites": [["Mg", "2a", 0, 0, 0], ["Al", "4d", 0, 0.5, 0.25], ["Si", "2b", 0, 0, 0.5], ["N", "8i", 0.2211, 0.2211, 0.3737]], "relaxed_in": "r²SCAN", "starting_structure": "a calculated one from the Alexandria database"}, "ground_state": {"method": "r²SCAN", "program": "dft", "energy_above_hull_meV_per_atom": 43, "magnetic_order": "none"}, "notes_on_the_results": {"notes": ["The conductivity would be 6% higher without four-phonon scattering, and 3% lower in the relaxation-time approximation.", "Our own correction for the longest sound waves, which phono3py's mesh samples poorly, gives 8% of the conductivity.", "By the fitted force constants, the lowest optical mode at Γ is 338 cm⁻¹, moving the atoms mostly perpendicular to c, with 49% of its kinetic energy on Mg, 28% on Al and 21% on N; and the lowest mode of the waves that double the cell, at q = (1/2, 1/2, 0), is 209 cm⁻¹, with 38% of its kinetic energy on Al, 31% on Mg and 30% on N.", "A separate calculation of its harmonic spectrum, by frozen waves, found no imaginary mode at its own wavevectors."]}, "run_times": {"this_property": ["Drawing of randomly displaced supercells: 1 s on 4 vCPUs (Intel Xeon).", "r²SCAN single point, 144 runs: from 7 s (24 atoms, 12 k-points) to 18 s (40 atoms, 16 k-points) on 4 vCPUs (AMD EPYC), summing to 26 min.", "r²SCAN DFPT permittivity and Born charges with their ground state (8 atoms, 5×5×5 k-mesh, further k-points of its own for the field's response): 9 s on 4 vCPUs (AMD EPYC).", "phono3py and FourPhonon, phonon Boltzmann transport with three-phonon scattering and randomly sampled four-phonon processes, after a fit of force constants to given forces (8 atoms, 1,210 three-phonon q-points): 2.6 min on 16 vCPUs (AMD EPYC).", "Together these used 2.4 vCPU-hours."]}}